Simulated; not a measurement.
{"formula": "ZrNb2C2", "space_group": "Immm", "property": "relaxed structure and formation energy", "method": {"name": "r²SCAN", "program": "dft", "known_error": "On alloys and other crystals with few anions or none in our tests, it missed measured formation enthalpies by 0.05 eV per atom and volumes by 1.5% on average. Its competing phases and elements may have used any of our builds. Put on one zero, their energies agreed within 0.13 meV per atom in nine of ten, but about one magnetic run in fifty ended in another state."}, "notes": ["A learned potential took the relaxation's first steps, and DFT finished it. No distortion of lower symmetry was looked for, except any that an order of spins or orbitals brings, so the crystal may be unstable against one.", "In our tests the cohesive energies of 22 transition metals missed by 0.4 eV per atom on average, and a compound carries its elements' errors in proportion.", "The states at the Fermi level are averaged over about 0.1 eV.", "The formation energy is relative to ω-Zr (lower in r²SCAN than its usual form), bcc Nb and graphite.", "Our list of phases has no other structure of this formula, so none was compared."], "structure": {"cell": {"a": 3.249, "b": 4.37, "c": 9.975}, "sites": [["Zr", "2a", 0, 0, 0], ["Nb", "4i", 0, 0, 0.3136], ["C", "4j", 0.5, 0, 0.1678]], "relaxed_in": "r²SCAN", "before_relaxation": {"source": "a calculated one from the Alexandria database", "space_group": "Immm", "cell": {"a": 3.26, "b": 4.395, "c": 10.015}, "sites": [["Zr", "2a", 0, 0, 0], ["Nb", "4i", 0, 0, 0.314], ["C", "4j", 0.5, 0, 0.1675]]}}, "values": {"formation_energy_eV_per_atom": -0.743, "energy_above_hull_meV_per_atom": 19, "cohesive_energy_eV_per_atom": 7.5, "band_gap_eV": 0.0, "states_at_fermi_level_per_eV_per_atom": 0.29, "unenhanced_sommerfeld_coefficient_mJ_per_K2_per_mol_of_atoms": 0.68, "density_g_per_cm3": 7.06, "volume_Å3_per_atom": 14.16, "magnetic_order": "none", "dimensions_of_bonding": 3, "is_polar": false, "nearest_neighbours_Å": {"Nb–C": 2.18, "Zr–C": 2.33}, "neighbours": {"Zr": "4 C at 2.33 Å, 10 Nb (2 at 3.13 and 8 at 3.30 Å) and 2 Zr at 3.25 Å", "Nb": "4 C (2 at 2.18 and 2 at 2.19 Å), 6 Nb (4 at 3.00 and 2 at 3.25 Å) and 5 Zr (1 at 3.13 and 4 at 3.30 Å)", "C": "4 Nb (2 at 2.18 and 2 at 2.19 Å) and 2 Zr at 2.33 Å"}, "lowest_mixture_of_other_formulas": [{"formula": "Zr2Nb2C3", "space_group": "C2/m", "share_of_atoms": 0.7, "formation_energy_eV_per_atom": -0.836, "structure_is_from": "OQMD"}, {"formula": "Nb2C", "space_group": "Pnma", "share_of_atoms": 0.3, "formation_energy_eV_per_atom": -0.591, "structure_is_from": "the Materials Project"}], "energy_above_that_mixture_meV_per_atom": 19}, "notes_on_the_results": {"notes": ["The hull is built from a list of measured and predicted phases of these elements, in the same method. Most of those were relaxed by a learned potential and then loosely by DFT, which in a few left the potential's cell as it was. Where a further search of such a phase's structure and magnetic order ended lower and lowers the hull, that result counts.", "Through its 4 C, Zr shares edges with 2 Zr and 2 Nb, and corners with 12 Nb. Through its 4 C, Nb shares edges with 1 Zr and 4 Nb, and corners with 6 Zr and 4 Nb (Nb–C–Nb 96 to 170°).", "The relaxed crystal is itself among the listed phases, one from Alexandria.", "No lower state came from starting with parallel spins.", "Its electrons could fill whole bands, but these overlap the next by at least 1.95 eV."]}, "run_times": {"relaxation_and_ground_state": ["The learned potential PET-MAD, first guess at the structure, which DFT may not use (5 atoms): 15 s on 4 vCPUs (Intel Xeon).", "r²SCAN single point, 5 runs (5 atoms): from 6 s (135 k-points, spin-polarised) to 11 s (1,296 k-points) on 4 vCPUs (AMD EPYC), summing to 38 s.", "r²SCAN relaxation (5 atoms, 540 k-points, 7 steps): 8 s on 4 vCPUs (AMD EPYC).", "r²SCAN relaxation (5 atoms, 1,296 k-points, 5 steps): 8 s on 16 vCPUs (AMD EPYC).", "r²SCAN single point with band energies (5 atoms, 576 k-points, bands at 478 k-points): 15 s on 4 vCPUs (AMD EPYC).", "Together these used 7.2 vCPU-minutes."]}}